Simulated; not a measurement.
{"formula": "Cu2ZrTeSeS", "space_group": "C2/m", "property": "elastic stiffness", "method": {"name": "r²SCAN, from the stresses under strains of about 1% with the atoms relaxed, at 0 K", "program": "dft", "known_error": "In our tests of r²SCAN on semiconductors and insulators without moments, the bulk modulus was typically 6% from the measured one (167 crystals), and the shear modulus 4%, mostly too high (57). The strained cells have tetrahedra with Blöchl's correction."}, "notes": ["The constants are the independent ones, in Voigt's notation, with x along a and y in the plane of a and b.", "The first three moduli are a polycrystal's, as Hill's means of Reuss's and Voigt's bounds, and they give the sound speeds and the Debye temperature. The hydrostatic bulk modulus is a single crystal's, in the limit of zero pressure. The minimum conductivity is Cahill's estimate of what vibrations alone would carry in the same solid fully disordered, at high temperature, and isn't the crystal's.", "An elastically stable crystal can still have unstable vibrations.", "The values leave out spin–orbit coupling.", "The remaining notes are on the crystal's structure and ground state.", "r²SCAN puts Cu's and Ag's filled d levels too high, so such a compound's gap is typically 0.6 to 1.1 eV too narrow, and can close."], "structure": {"cell": {"a": 19.97, "b": 3.934, "c": 7.288, "beta": 103.36}, "sites": [["Cu", "4i", 0.0506, 0, 0.155], ["Cu", "4i", 0.2888, 0, 0.5803], ["Zr", "4i", 0.3604, 0, 0.9678], ["Te", "4i", 0.252, 0, 0.2197], ["Se", "4i", 0.0719, 0, 0.8276], ["S", "4i", 0.4068, 0, 0.6901]], "relaxed_in": "r²SCAN", "starting_structure": "a calculated one from the Open Quantum Materials Database"}, "values": {"bulk_modulus_GPa": 41.1, "shear_modulus_GPa": 20.3, "young_modulus_GPa": 52.2, "poisson_ratio": 0.29, "elastically_stable": true, "elastic_constants_GPa": {"C11": 87.6, "C12": 31.0, "C13": 26.1, "C22": 103, "C23": 26.4, "C33": 48.6, "C44": 16.4, "C55": 18.2, "C66": 20.6, "C15": 13.0, "C25": 5.9, "C35": 5.8, "C46": 1.3}, "density_g_per_cm3": 5.45, "hydrostatic_bulk_modulus_GPa": 37.0, "bulk_modulus_bounds_GPa": [37.0, 45.2], "shear_modulus_bounds_GPa": [19.1, 21.4], "universal_anisotropy_index": 0.83, "bulk_over_shear_modulus": 2.03, "young_moduli_along_x_y_z_GPa": [65.4, 85.1, 37.5], "linear_compressibilities_along_x_y_z_per_TPa": [6.86, 4.19, 16.0], "longitudinal_sound_speed_km_per_s": 3.54, "transverse_sound_speed_km_per_s": 1.93, "mean_sound_speed_km_per_s": 2.15, "debye_temperature_K": 225, "minimum_lattice_thermal_conductivity_W_per_m_K": 0.51}, "ground_state": {"method": "r²SCAN", "program": "dft", "energy_above_hull_meV_per_atom": 44, "magnetic_order": "none"}, "run_times": {"this_property": ["r²SCAN relaxation in a fixed cell for the elastic constants, 9 runs (12 atoms, 1,800 k-points): from 61 s (7 steps) to 5.3 min (5 steps) on 16 vCPUs, summing to 23 min.", "r²SCAN single point for the elastic constants (12 atoms, 1,800 k-points): 66 s on 16 vCPUs (Intel Xeon).", "Together these used 6.4 vCPU-hours."]}}